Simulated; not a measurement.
{"formula": "HfPtSn", "space_group": "F-43m", "property": "a structure, formation energy and energy above competing phases from up to four learned potentials", "method": {"name": "a look by learned potentials, starting from the crystal as relaxed in r²SCAN", "program": "UPET 0.3.1; MACE 0.3.16; ASE 3.30", "run_in": "the learned potential PET-MAD", "as_run": ["Learned potentials relaxed the crystal again, with its symmetry kept, so the structure and all values here come from their relaxations and not from DFT's. They give no moments and no gap. This is PET-MAD's structure."], "in_general": "Up to four learned potentials, and not DFT, relax the crystal, its elements and its likeliest competing phases: PET-MAD 1.6 and PET-OMATPES, which learned r²SCAN, and PET-OMat and MACE-MPA-0, which learned PBE. The first that suits it gives the values. None has dispersion or tells magnetic orders apart. For nine in ten dense, nonmagnetic crystals, volume was within 1% of r²SCAN's, and energy above competing phases within 25 meV per atom. ASE relaxes each structure, and our own scripts compare their energies. A gas is taken as a solid, with a fixed correction to r²SCAN's gas in the potentials that learned that functional."}, "notes": ["potential | learned from | space group | volume (Å³ per atom) | formation energy (eV per atom) | height above the lowest mixture (meV per atom)", "Fixed settings of the potentials' relaxations of a crystal and its competing phases, unless a run says otherwise: BFGS moves the atoms and the cell together, in steps of up to 0.15 Å, until the forces are under 0.003 eV/Å or ten energies in a row lie within 0.04 meV per atom. It stops after 300 steps, or fewer in a cell of over 20 atoms, and has then settled only if its energy moved by under 2 meV per atom in the last fifth of those steps."], "structure": {"cell": {"a": 6.344}, "sites": [["Hf", "4a", 0, 0, 0], ["Pt", "4c", 0.25, 0.25, 0.25], ["Sn", "4b", 0.5, 0.5, 0.5]], "relaxed_in": "r²SCAN", "starting_structure": "a calculated one from the Open Quantum Materials Database"}, "values": {"volume_in_a_learned_potential_at_its_own_relaxed_structure_in_Å³_per_atom": 21.22, "formation_energy_in_a_learned_potential_at_its_own_relaxed_structures_in_eV_per_atom": -1.077, "energy_above_competing_phases_in_a_learned_potential_at_its_own_relaxed_structures_in_meV_per_atom": -219}, "notes_on_the_results": {"notes": ["Learned potentials relaxed the crystal again, with its symmetry kept, so the structure and all values here come from their relaxations and not from DFT's. They give no moments and no gap. This is PET-MAD's structure.", "Relaxed HfPtSn: space group F-43m, 3 atoms in the primitive cell, 21.22 Å³ per atom, 12.84 g/cm³", "{\"group\": \"F-43m\", \"cell\": {\"a\": 6.338}, \"sites\": [[\"Hf\", \"4a\", 0, 0, 0], [\"Pt\", \"4c\", 0.25, 0.25, 0.25], [\"Sn\", \"4b\", 0.5, 0.5, 0.5]]}", "Neighbours: Hf has 4 Pt at 2.74 Å and 6 Sn at 3.17 Å. Pt has 4 Sn at 2.74 Å and 4 Hf at 2.74 Å. Sn has 4 Pt at 2.74 Å and 6 Hf at 3.17 Å.", "PET-MAD | r²SCAN | F-43m | 21.22 | −1.077 | −219", "PET-OMATPES | r²SCAN | F-43m | 21.27 | −1.099 | −226", "PET-OMat | PBE | F-43m | 21.63 | −0.979 | −183", "MACE-MPA-0 | PBE | F-43m | 21.63 | −0.990 | −188", "Each potential's energies are on its own scale. It relaxed the elements too, and the listed phases that were likeliest to compete: 2 compounds of other formulas. In PET-MAD the energy above these competing phases is −219 meV per atom, which is the height above the mixture.", "In each potential, the lowest mixture is 83% Hf₂Pt₂Sn (structure by analogy, space group P4_2/mnm) and 17% elemental Sn (space group Fd-3m), by atoms.", "Relaxing the crystal took 2 steps in PET-MAD, 2 steps in PET-OMATPES (from PET-MAD's result), 3 steps in PET-OMat and 3 steps in MACE-MPA-0."]}, "run_times": {"this_calculation": ["The learned potentials MACE-MPA-0, PET-MAD, PET-OMat and PET-OMATPES, relaxation in each, 8 runs: from 17 s (3 atoms) to 33 s (20 atoms) on 4 vCPUs (AMD EPYC), summing to 3.4 min."]}}